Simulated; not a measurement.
{"formula": "Sc4NCl5", "space_group": "C2/m", "property": "Bader charges", "method": {"name": "r²SCAN, with Bader's analysis of the density", "program": "our DFT code", "known_error": "In our tests on over 100 crystals, our DFT code's and VASP's mean charges of an element differed by 0.01 e in the median, and by about 0.3 e at most, in perchlorates, where our DFT code's match a calculation with all the electrons."}, "notes": ["A Bader charge is not an oxidation state: in a salt it's usually smaller, and in an alloy it also counts how the atoms share the space.", "Our own script averages the atoms' charges, and gives any maximum of the density on a bond between two like atoms of a non-metal or metalloid to those atoms.", "Electrons between the atoms, as in an electride, count as an atom's unless the density has a maximum there."], "caution": "The crystal's structure or ground state is in some doubt; see the notes after the results.", "structure": {"cell": {"a": 15.893, "b": 3.446, "c": 7.219, "beta": 103.37}, "sites": [["Sc", "4i", 0.1385, 0, 0.074], ["Sc", "4i", 0.4994, 0, 0.202], ["N", "2a", 0, 0, 0], ["Cl", "2c", 0, 0, 0.5], ["Cl", "4i", 0.3309, 0, 0.1674], ["Cl", "4i", 0.3366, 0, 0.6614]], "relaxed_in": "r²SCAN", "starting_structure": "a calculated one from the Open Quantum Materials Database"}, "values": {"mean_charges_e": {"Sc": 1.57, "N": -2.22, "Cl": -0.81}, "mean_basin_volumes_Å3": {"Sc": 11.0, "N": 15.8, "Cl": 26.5}}, "ground_state": {"method": "r²SCAN", "program": "our DFT code", "energy_above_hull_meV_per_atom": 25, "magnetic_order": "none"}, "notes_on_the_results": {"notes": ["The remaining notes are on the crystal's structure and ground state.", "The ground state's bands, in r²SCAN, touch or overlap only slightly, and that functional can close a real gap."]}, "run_times": {"this_property": ["Our DFT code, r²SCAN single point with Bader charges (10 atoms, 525 k-points): 15 s on 16 vCPUs (Intel Xeon)."]}}